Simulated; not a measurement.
{"material": "amorphous SiO₂/largely crystalline HfO₂ with an oxide layer of 50% Mg and 50% Sm", "family": "dipole layers between amorphous silica and largely crystalline hafnia", "design": {"dopant": "Mg", "codopant": "Sm", "share": 50}, "added_cations_1e14_per_cm2": {"Mg": 3.63, "Sm": 3.63}, "method": "Learned potentials made this structure. NEP89 quenched the two films, and PET-MAD relaxed them, and then, with every mass set to 25 u, melted the middle of the stack at 5000 K, held it at 3200 K for 4.5 ps, cooled it to 1400 K in 9 ps and then to 100 K, and relaxed it. r²SCAN in our DFT code at 500 eV (PAW, Γ point, dipole correction) then relaxed it for up to 12 steps, towards 0.12 eV/Å. Atoms tagged 0 stayed where the potentials put them, and those tagged 2 moved as one body. The undoped stacks' and crystalline oxides' values were calculated beforehand in our DFT code, with the same PAW files. A threshold shift is the vacuum step of a blank, which is the same stack with a layer of HfO₂, less this stack's. The learned potential is poor for open 4f shells, so it melted Y in place of Sm, and only the DFT relaxation tells the two apart. There Sm is trivalent, with its 4f electrons held in the core, so their levels are left out of the gap.", "check_against_measurements": "This method missed its check: for six elements, differences between mean shifts were 0.32 V off, where 0.25 was allowed and predicting no change gives 0.44. That supports a large change's direction, and not its size. The other quantities are unchecked. No measured shift was compared for Sm.", "limits": "There is no silicon channel, gate metal or fixed charge, and the layer was put at the interface by hand. The potentials have no explicit long-range electrostatics. PET-MAD's energies favour large dipoles more than r²SCAN's do, so it probably exaggerates differences between layers. The slab's free faces can set its gap. The melt's height is fixed by an assumed volume for each oxide, which the added thickness mostly repeats.", "note": "This is one small glass. Its step scatters from glass to glass by 0.6 to 1.2 V, depending on the layer, so only the mean of many is a prediction. A state's shares are as our DFT code divides it among the atoms, and another division would give other shares.", "caution": "Some of these results are doubtful; see the notes after them.", "zero_of_the_shifts": "The blank only adds HfO₂ to HfO₂, which should shift nothing, yet its vacuum step lies 0.26 ± 0.05 V from that of the stack with no layer, for an unknown cause. So the zero of these shifts is unsure by about that much, and those from the blank were mostly more negative than the measured ones.", "threshold_shift_of_all_cells_V": {"mean": -0.436, "standard_error": 0.072, "cells": 128, "mean_from_the_stack_with_no_layer": -0.172}, "r2SCAN": {"vacuum_step_hafnia_less_silica_eV": -0.018, "slab_gap_eV": 3.866, "highest_filled_state_shares": {"O": 0.96, "Si": 0.01, "Hf": 0.03, "Mg": 0.01, "Sm": 0.0}, "lowest_empty_state_shares": {"O": 0.61, "Si": 0.12, "Hf": 0.12, "Mg": 0.12, "Sm": 0.03}, "threshold_shift_V": -1.399, "largest_force_left_eV_per_angstrom": 0.075, "dopants": {"Mg": {"effective_coordination_number": 3.53, "oxygen_bond_angstrom": 1.961, "share_of_its_oxygens_on_Si": 0.53, "share_of_its_oxygens_on_Hf": 0.67}, "Sm": {"effective_coordination_number": 5.04, "oxygen_bond_angstrom": 2.324, "share_of_its_oxygens_on_Si": 0.55, "share_of_its_oxygens_on_Hf": 0.6}}, "Si_O_Si_bridges": 38, "oxygens_on_one_Si": 21, "O_O_bonds": 0}, "structure_from_the_learned_potentials": {"cell_angstrom": [10.5, 10.5, 29.0], "elements": "O O O O O O Si O O O O O Si Si O O Si O O Si O O Si Si O O O Si O Si Si O O O O O Si O O O Si O O Si Si Si O Si Si Si Si Si O O Si Si O O O O O Si O O Si O O O O O O O Hf O Hf Hf O Hf Hf Hf O Hf O O O O O O O Hf Hf O Hf Hf O O O O Hf O O O Hf O O O O Hf O O O O O Hf O O O Hf Hf Hf O Hf O O O Hf Hf O O O O O O O O O O Hf Hf O O O Hf O Mg O O Sm O O Sm Mg O O O Sm Sm Mg O O O Mg", "tags": "110111010000111101000011111101010110011010100010111110011111100110000001211121212222122121212111212211212112111221112111122221221122122221211122111111111111111111", "positions_angstrom": [[0.114, 3.591, 10.605], [7.26, 9.68, 15.618], [5.738, 10.232, 6.433], [2.255, 8.367, 15.611], [3.792, 6.173, 13.604], [2.334, 1.998, 9.461], [6.43, 6.566, 7.661], [2.376, 7.118, 11.706], [1.25, 0.537, 7.546], [0.655, 1.933, 5.426], [3.642, 8.702, 6.871], [6.142, 5.999, 9.183], [6.289, 2.985, 13.351], [5.084, 6.76, 10.166], [10.052, 1.295, 9.215], [6.5, 0.042, 10.77], [0.728, 7.141, 8.062], [5.051, 2.076, 9.996], [9.621, 7.134, 5.515], [8.644, 1.46, 8.4], [10.139, 5.967, 7.819], [3.02, 0.403, 5.753], [1.544, 5.4, 18.893], [0.839, 2.025, 16.924], [6.418, 9.41, 13.195], [6.527, 2.037, 14.605], [8.286, 7.201, 13.639], [3.213, 5.795, 12.185], [0.461, 9.756, 5.32], [5.968, 9.142, 14.766], [0.999, 1.764, 8.582], [4.421, 5.642, 11.104], [2.16, 6.698, 7.41], [0.879, 7.516, 9.636], [4.788, 3.201, 12.924], [4.944, 6.432, 6.947], [1.363, 0.512, 5.929], [7.675, 2.25, 9.506], [8.205, 8.693, 11.506], [7.773, 0.113, 8.174], [3.73, 1.185, 9.66], [8.379, 9.39, 6.004], [7.083, 1.463, 17.801], [7.14, 9.61, 7.061], [4.124, 10.233, 6.81], [3.674, 7.267, 7.582], [7.024, 2.367, 11.904], [10.28, 2.947, 6.41], [1.1, 7.926, 11.178], [8.766, 7.25, 12.082], [2.118, 0.274, 11.987], [6.517, 1.64, 10.528], [10.379, 7.464, 12.129], [0.056, 8.493, 7.466], [9.87, 8.713, 6.014], [6.652, 9.16, 11.606], [2.589, 0.137, 13.511], [1.205, 9.567, 11.418], [4.714, 10.049, 15.143], [8.348, 6.007, 11.206], [10.379, 3.888, 13.088], [9.252, 5.818, 6.463], [8.962, 2.128, 6.948], [5.704, 7.995, 11.023], [0.975, 3.472, 11.929], [9.746, 4.379, 5.819], [3.961, 7.389, 9.177], [6.796, 8.162, 7.724], [7.65, 5.815, 6.868], [4.055, 0.388, 8.304], [0.745, 3.134, 7.726], [3.432, 0.319, 11.012], [5.152, 6.51, 22.15], [6.891, 6.934, 17.952], [2.704, 10.325, 15.581], [5.39, 5.333, 18.003], [5.151, 2.626, 23.623], [6.772, 8.11, 19.577], [3.401, 3.922, 23.253], [2.999, 3.768, 16.325], [1.652, 2.627, 23.625], [6.903, 9.173, 23.25], [10.402, 0.143, 21.864], [6.901, 2.672, 21.668], [9.933, 8.984, 15.747], [5.154, 7.878, 23.621], [5.151, 10.319, 23.675], [3.62, 0.241, 17.38], [3.399, 2.672, 21.668], [8.644, 5.808, 18.209], [3.402, 9.173, 23.25], [2.066, 9.09, 19.344], [6.899, 3.922, 23.253], [10.15, 3.069, 19.601], [5.109, 6.576, 19.944], [1.94, 5.53, 15.525], [3.402, 0.144, 21.861], [8.011, 9.482, 19.032], [8.649, 6.509, 22.151], [10.405, 7.923, 21.664], [4.298, 7.142, 17.448], [8.681, 1.637, 20.104], [10.402, 9.17, 23.252], [2.054, 1.412, 20.014], [3.403, 5.395, 21.864], [1.741, 6.779, 17.829], [4.944, 1.466, 19.951], [1.651, 6.508, 22.148], [8.398, 4.038, 19.365], [1.006, 0.539, 16.351], [7.148, 4.72, 17.088], [8.652, 7.878, 23.622], [8.651, 10.319, 23.68], [6.899, 2.545, 19.487], [2.079, 2.639, 17.808], [0.068, 4.862, 18.343], [10.402, 2.67, 21.671], [3.426, 0.044, 19.331], [0.39, 7.36, 16.381], [3.429, 3.118, 19.54], [5.662, 7.565, 15.001], [5.153, 1.259, 22.15], [3.403, 7.922, 21.666], [1.651, 5.068, 23.676], [5.151, 5.068, 23.677], [3.637, 6.797, 15.492], [1.651, 1.259, 22.152], [8.653, 2.628, 23.626], [3.146, 4.955, 18.452], [5.442, 4.021, 19.621], [8.648, 5.068, 23.679], [6.9, 5.395, 21.863], [1.637, 6.562, 20.096], [6.905, 7.923, 21.665], [1.651, 7.877, 23.62], [6.904, 0.147, 21.863], [1.652, 10.318, 23.678], [3.416, 7.526, 19.212], [10.4, 3.922, 23.255], [1.562, 4.036, 19.977], [4.847, 9.086, 19.461], [8.446, 6.724, 20.033], [8.653, 1.26, 22.154], [10.399, 5.395, 21.865], [0.268, 8.091, 19.69], [10.032, 1.926, 17.877], [7.254, 4.32, 13.476], [8.686, 10.435, 17.347], [4.538, 3.08, 17.563], [0.881, 3.108, 15.739], [5.452, 1.45, 16.358], [3.284, 2.227, 13.381], [4.649, 5.066, 15.984], [1.606, 1.9, 12.135], [9.47, 5.913, 15.895], [8.666, 3.99, 11.547], [7.173, 5.785, 15.09], [0.198, 4.646, 14.889], [3.386, 2.1, 15.29], [9.822, 7.585, 18.031], [2.303, 4.408, 12.175], [8.638, 8.947, 14.41]]}, "structure_after_r2SCAN": {"cell_angstrom": [10.5, 10.5, 29.0], "elements": "O O O O O O Si O O O O O Si Si O O Si O O Si O O Si Si O O O Si O Si Si O O O O O Si O O O Si O O Si Si Si O Si Si Si Si Si O O Si Si O O O O O Si O O Si O O O O O O O Hf O Hf Hf O Hf Hf Hf O Hf O O O O O O O Hf Hf O Hf Hf O O O O Hf O O O Hf O O O O Hf O O O O O Hf O O O Hf Hf Hf O Hf O O O Hf Hf O O O O O O O O O O Hf Hf O O O Hf O Mg O O Sm O O Sm Mg O O O Sm Sm Mg O O O Mg", "tags": "110111010000111101000011111101010110011010100010111110011111100110000001211121212222122121212111212211212112111221112111122221221122122221211122111111111111111111", "positions_angstrom": [[0.253, 3.457, 10.612], [7.334, 9.474, 15.588], [5.738, 10.232, 6.433], [2.341, 8.094, 15.716], [3.841, 6.072, 13.605], [2.341, 1.957, 9.46], [6.43, 6.566, 7.661], [2.379, 7.015, 11.715], [1.25, 0.537, 7.546], [0.655, 1.933, 5.426], [3.642, 8.702, 6.871], [6.142, 5.999, 9.183], [6.356, 2.819, 13.357], [5.069, 6.727, 10.165], [10.05, 1.277, 9.198], [6.51, -0.04, 10.732], [0.728, 7.141, 8.062], [5.062, 2.03, 10.007], [9.621, 7.134, 5.515], [8.644, 1.46, 8.4], [10.139, 5.967, 7.819], [3.02, 0.403, 5.753], [1.608, 5.018, 18.985], [0.954, 1.749, 17.002], [6.369, 9.3, 13.163], [6.658, 1.85, 14.574], [8.321, 7.102, 13.647], [3.245, 5.707, 12.194], [0.461, 9.756, 5.32], [6.035, 8.948, 14.738], [0.999, 1.764, 8.582], [4.426, 5.581, 11.077], [2.16, 6.698, 7.41], [0.882, 7.472, 9.635], [4.838, 3.015, 12.968], [4.944, 6.432, 6.947], [1.363, 0.512, 5.929], [7.667, 2.225, 9.5], [8.205, 8.614, 11.488], [7.773, 0.113, 8.174], [3.735, 1.149, 9.677], [8.379, 9.39, 6.004], [7.203, 1.135, 17.917], [7.14, 9.61, 7.061], [4.124, 10.233, 6.81], [3.674, 7.267, 7.582], [7.055, 2.223, 11.902], [10.28, 2.947, 6.41], [1.116, 7.841, 11.187], [8.774, 7.186, 12.087], [2.176, 0.141, 12.003], [6.523, 1.559, 10.522], [10.388, 7.411, 12.135], [0.056, 8.493, 7.466], [9.87, 8.713, 6.014], [6.66, 9.087, 11.594], [2.663, -0.07, 13.512], [1.236, 9.478, 11.401], [4.771, 9.84, 15.131], [8.379, 5.951, 11.187], [10.485, 3.709, 13.115], [9.252, 5.818, 6.463], [8.962, 2.128, 6.948], [5.689, 7.946, 11.014], [1.086, 3.339, 11.954], [9.746, 4.379, 5.819], [3.961, 7.389, 9.177], [6.796, 8.162, 7.724], [7.65, 5.815, 6.868], [4.055, 0.388, 8.304], [0.745, 3.134, 7.726], [3.465, 0.23, 10.991], [5.213, 6.073, 22.234], [6.983, 6.584, 17.98], [2.783, 10.042, 15.624], [5.46, 4.946, 18.086], [5.212, 2.189, 23.707], [6.813, 7.695, 19.667], [3.462, 3.485, 23.337], [3.089, 3.504, 16.386], [1.713, 2.189, 23.71], [6.964, 8.736, 23.335], [10.463, -0.294, 21.949], [6.962, 2.235, 21.753], [10.043, 8.681, 15.89], [5.215, 7.441, 23.705], [5.212, 9.881, 23.759], [3.681, -0.099, 17.421], [3.461, 2.234, 21.752], [8.714, 5.422, 18.321], [3.463, 8.735, 23.335], [2.139, 8.697, 19.402], [6.96, 3.485, 23.337], [10.224, 2.698, 19.726], [5.184, 6.162, 20.008], [2.06, 5.264, 15.544], [3.463, -0.293, 21.945], [8.042, 9.089, 19.222], [8.711, 6.071, 22.235], [10.466, 7.486, 21.749], [4.366, 6.788, 17.528], [8.777, 1.222, 20.171], [10.463, 8.733, 23.336], [2.124, 1.002, 20.076], [3.464, 4.958, 21.948], [1.81, 6.385, 17.912], [5.004, 1.071, 20.01], [1.712, 6.071, 22.233], [8.471, 3.652, 19.486], [1.084, 0.302, 16.328], [7.241, 4.333, 17.208], [8.713, 7.44, 23.706], [8.712, 9.882, 23.764], [6.983, 2.174, 19.608], [2.233, 2.29, 17.866], [0.132, 4.489, 18.445], [10.464, 2.233, 21.755], [3.503, -0.343, 19.372], [0.478, 7.042, 16.502], [3.503, 2.741, 19.644], [5.708, 7.387, 15.027], [5.214, 0.822, 22.234], [3.464, 7.484, 21.75], [1.712, 4.631, 23.76], [5.212, 4.631, 23.762], [3.732, 6.546, 15.552], [1.712, 0.821, 22.237], [8.714, 2.19, 23.71], [3.217, 4.605, 18.566], [5.502, 3.623, 19.715], [8.709, 4.631, 23.763], [6.961, 4.957, 21.947], [1.692, 6.173, 20.185], [6.966, 7.486, 21.749], [1.712, 7.439, 23.704], [6.965, -0.291, 21.947], [1.714, 9.88, 23.762], [3.483, 7.123, 19.297], [10.462, 3.485, 23.339], [1.637, 3.646, 20.069], [4.899, 8.681, 19.546], [8.474, 6.302, 20.112], [8.715, 0.822, 22.238], [10.46, 4.957, 21.949], [0.361, 7.722, 19.803], [10.176, 1.612, 17.984], [7.3, 4.162, 13.474], [8.854, 10.09, 17.552], [4.648, 2.849, 17.594], [0.96, 2.896, 15.88], [5.61, 1.182, 16.391], [3.401, 1.952, 13.452], [4.759, 4.803, 16.001], [1.703, 1.767, 12.18], [9.577, 5.632, 15.943], [8.725, 3.878, 11.525], [7.23, 5.58, 15.209], [0.303, 4.387, 14.937], [3.455, 1.855, 15.343], [9.897, 7.25, 18.145], [2.377, 4.311, 12.176], [8.805, 8.749, 14.522]]}, "notes_on_the_results": {"known_limit": "Where our DFT code holds a lanthanide's 4f shell in the core, it uses pslibrary's PAW files with an added f projector. That projector was set by agreement with VASP, so a repeat in VASP isn't wholly independent. "}, "run_times": ["melt and quench of 2 cells with the learned potential PET-MAD, 64 runs (162 atoms): 2,073 to 5,385 s each on 4 vCPUs (AMD EPYC, Intel Xeon).", "r²SCAN relaxation in our DFT code, 128 runs (162 atoms): 126 to 837 s each on 16 vCPUs (AMD EPYC, Intel Xeon).", "HSE06 single point in our DFT code, 4 runs (162 atoms): 454 to 574 s each on 16 vCPUs (AMD EPYC)."]}